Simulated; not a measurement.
{"material": "amorphous Ge₈S₆₅Te₂₇", "nominal_atomic_percent": {"Ge": 8.0, "S": 65.0, "Te": 27.0}, "how_its_cells_were_made": "A learned potential (a NEP) cooled 6 melts of about 100 atoms (starting temperature 1200 K) at 0.7 K/ps, under 0.3 GPa, and another, PET-MAD, annealed them. VASP, in r²SCAN+rVV10 without spin, then relaxed each glass's atoms and volume at 0 K. The melts were cooled under a load, which was chosen to bring six trial glasses near their measured densities. So fast a quench leaves more disorder than a real glass has, and the composition may really crystallise or unmix.", "cell": "Number 3 of 6. One cell's values scatter about the glass's.", "atoms_in_the_cell": {"Ge": 8, "S": 65, "Te": 27}, "structure": {"method": "A learned potential's quench, last relaxed in r²SCAN+rVV10 by our DFT code.", "cubic_cell_side_angstrom": 14.422, "positions_angstrom": {"Ge": [[7.54, 11.54, 13.52], [11.31, 6.8, 2.56], [13.86, 9.17, 7.07], [12.54, 10.26, 9.96], [14.29, 7.96, 3.72], [12.22, 6.33, 5.81], [9.81, 9.44, 11.76], [10.22, 6.79, 13.69]], "S": [[13.71, 9.74, 4.92], [2.87, 9.41, 4.17], [2.06, 4.09, 2.84], [8.68, 7.58, 12.29], [12.33, 12.01, 11.37], [7.88, 2.63, 1.83], [0.88, 1.06, 3.58], [14.32, 11.47, 2.04], [1.46, 8.5, 7.66], [1.19, 10.63, 10.67], [13.76, 1.22, 4.92], [6.57, 7.89, 8.61], [14.14, 6.0, 4.72], [5.59, 10.02, 1.25], [13.13, 7.89, 1.83], [3.61, 10.59, 0.82], [6.53, 9.55, 13.92], [1.94, 8.16, 2.87], [6.37, 5.51, 6.02], [3.53, 14.41, 5.76], [9.58, 7.47, 1.31], [3.86, 5.45, 8.3], [9.48, 10.54, 6.43], [8.95, 11.63, 0.86], [14.33, 9.07, 10.76], [11.49, 4.57, 2.55], [6.41, 5.19, 4.0], [9.97, 14.29, 12.55], [1.97, 11.74, 6.88], [11.46, 9.65, 13.28], [0.79, 5.1, 7.54], [10.53, 13.66, 7.16], [12.17, 7.72, 13.09], [9.19, 5.82, 8.5], [3.29, 8.1, 12.98], [12.54, 7.47, 7.68], [7.29, 5.96, 9.14], [3.7, 3.8, 1.65], [12.48, 13.6, 10.14], [1.58, 3.2, 13.07], [2.07, 5.04, 9.18], [10.03, 2.42, 9.97], [10.72, 7.46, 4.59], [9.22, 12.12, 7.69], [0.7, 12.81, 13.46], [10.69, 9.02, 9.77], [2.43, 4.94, 12.61], [8.56, 11.25, 11.54], [9.19, 1.55, 4.61], [0.67, 2.67, 2.29], [6.03, 13.07, 13.39], [13.1, 11.07, 7.97], [12.2, 11.73, 2.07], [5.63, 1.44, 9.45], [11.54, 4.35, 6.52], [0.34, 10.92, 0.2], [5.21, 2.54, 12.97], [5.93, 14.38, 3.52], [10.28, 4.57, 13.52], [3.02, 14.24, 1.03], [6.16, 8.86, 10.34], [2.42, 13.71, 7.29], [12.06, 0.62, 3.93], [1.54, 3.44, 6.58], [1.0, 14.18, 0.45]], "Te": [[3.98, 12.38, 10.67], [9.08, 4.67, 6.28], [5.77, 7.32, 2.76], [6.79, 0.81, 0.21], [6.91, 2.14, 3.94], [5.98, 13.41, 9.17], [11.77, 12.63, 4.24], [11.0, 0.53, 0.17], [12.34, 4.28, 0.34], [4.51, 8.09, 5.53], [3.93, 7.74, 10.76], [9.49, 1.49, 7.04], [8.62, 1.7, 11.8], [3.36, 1.98, 9.61], [8.91, 13.9, 1.69], [3.58, 5.97, 0.26], [3.85, 4.26, 6.08], [6.35, 5.96, 0.35], [0.43, 14.32, 10.16], [3.29, 1.41, 12.43], [13.84, 2.19, 9.01], [3.32, 12.3, 2.47], [2.84, 10.3, 8.78], [5.97, 13.95, 6.02], [5.59, 10.7, 5.84], [7.97, 10.75, 4.51], [12.16, 3.34, 10.8]]}}, "density": {"method": "The volume that VASP's r²SCAN+rVV10 gave after the learned potential's quench.", "known_error": "It was about 4% under the measured density in 32 chalcogenide glasses and films.", "g_per_cm3": 3.38}, "thermal_conductivity": {"method": "Calculated by the harmonic theory of Allen and Feldman, in r²SCAN+rVV10 without spin, by our plane-wave PAW DFT code. That relaxed the cell's atoms again at its volume, to 0.003 eV/Å, and found its force constants by perturbation theory, at 300 eV and Γ. They were interpolated to 4×4×4 wavevectors, with the long-ranged forces of the Born charges. A mode's diffusivity sums its couplings to the others by the heat flux, and we gave that sum's delta function a Gaussian's standard deviation of 0.48 meV, which is four spacings of the lower half of the modes. The modes have Bose–Einstein statistics, and the structure is frozen at every temperature. Anharmonicity, the long free paths of sound waves, any electrons' heat and a film's interfaces are left out.", "known_error": "It usually reads low, and it failed its check on changes. For about 35 chalcogenide glasses and films at room temperature, it gave a median of about 0.75 of the measured value, and 0.6 to 1.15 for eight in ten. Most bulk selenides read about 0.7, as did Ge₂Sb₂Te₅, the best-measured film, while one laboratory's films and two Te-rich glasses mostly read high. It followed the changes among bulk Ge–Ga–Se glasses, but among like tellurides it did worse than assuming none. Other temperatures are unchecked, and many such glasses soften or crystallise below 600 K.", "cautions": ["Some of these results are doubtful; see the notes after them."], "at_300_k_w_per_m_k": 0.143, "along_x_y_and_z_at_300_k_w_per_m_k": [0.145, 0.132, 0.15], "by_temperature_w_per_m_k": {"100 K": 0.127, "150 K": 0.136, "200 K": 0.139, "250 K": 0.141, "300 K": 0.143, "400 K": 0.144, "500 K": 0.145, "600 K": 0.145}, "notes_on_the_results": {"cautions": ["In this cell, some interpolated modes away from Γ are imaginary, and are left out."]}}, "dielectric_response": {"method": "Perturbation theory in r²SCAN+rVV10 by our DFT code, on one shifted k-point, with the ions' part from the harmonic modes at Γ. One soft mode can dominate that part in a cell.", "known_error": "These weren't checked against measurements, and defect levels in a quenched cell's gap can inflate them. In 99 chalcogenide cells the electronic constant was a median 6% above that of a method in VASP, and the static one 9%.", "electronic_dielectric_constant": 7.13, "static_dielectric_constant": 12.5, "mean_born_charges_e": {"Ge": 2.75, "S": -0.78, "Te": 1.07}}, "run_times": ["r²SCAN+rVV10 relaxation, perturbation theory with a field and Allen–Feldman sums in our DFT code (100 atoms): 946 s on 16 vCPUs (AMD EPYC)."]}